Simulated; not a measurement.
{"formula": "Ni7GeSb2P2", "space_group": "I4/mmm", "property": "plasma frequency and Fermi velocity", "method": {"name": "r²SCAN", "program": "The DFT code and BoltzTraP2 26.3.1", "known_error": "In our tests on 28 metals, its plasma frequencies missed the measured ones by 13% in the median and were mostly too high, most of all in the magnets Fe and FeSn, at 1.7 and 2.6 times the measured."}, "notes": ["BoltzTraP2 interpolated the bands from 828 irreducible k-points. The sums over the Fermi surface are at 300 K, without spin–orbit coupling. The plasma frequency is Drude's, unscreened. All electrons are taken to have one mean free path λ, which isn't calculated. Correlations that make electrons heavier are left out."], "values": {"plasma_frequency_eV": 4.1, "rms_fermi_velocity_1e5_m_per_s": 4.6, "resistivity_times_mean_free_path_1e-16_ohm_m2": 16.3, "lowest_plasma_frequency_eV": 1.23, "highest_plasma_frequency_eV": 4.95, "resistivity_times_mean_free_path_along_best_axis_1e-16_ohm_m2": 11.4, "resistivity_times_mean_free_path_along_worst_axis_1e-16_ohm_m2": 118}, "structure": {"cell": {"a": 3.573, "c": 27.168}, "sites": [["Ni", "2a", 0, 0, 0], ["Ni", "4e", 0, 0, 0.1925], ["Ni", "8g", 0, 0.5, 0.0654], ["Ge", "2b", 0, 0, 0.5], ["Sb", "4e", 0, 0, 0.2892], ["P", "4e", 0, 0, 0.1124]], "relaxed_in": "r²SCAN", "starting_structure": "a calculated one from the Alexandria database"}, "ground_state": {"method": "r²SCAN", "program": "dft", "energy_above_hull_meV_per_atom": 87, "magnetic_order": "none"}, "notes_on_the_results": {"notes": ["The plasma frequency is 4.95 eV in the ab plane and 1.23 along c, with a root mean square of 4.10. On their own k-mesh, these sums have 0.44 states per eV and atom at the Fermi level.", "The resistivity times λ is 11.4 × 10⁻¹⁶ Ω m² in the ab plane and 118 along c, with a harmonic mean of 16.3."]}, "run_times": {"this_property": ["r²SCAN single point with band energies (12 atoms, 256 k-points, bands at 63 k-points): 32 s on 4 vCPUs (Intel Xeon).", "r²SCAN single point with band energies, 6 runs (12 atoms, 256 k-points): from 17 s (bands at 320 k-points) to 88 s (bands at 335 k-points) on 16 vCPUs, summing to 3.8 min.", "BoltzTraP2, band interpolation and Boltzmann transport, 4 runs (12 atoms, 11 bands): from 5 s (63 irreducible k-points) to 15 s (828 irreducible k-points) on 4 vCPUs (AMD EPYC), summing to 33 s.", "Together these used 65 vCPU-minutes."]}}